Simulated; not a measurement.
{"formula": "Na2MgH4", "space_group": "I4_1/acd", "property": "refractive index and optical absorption", "method": {"name": "r²SCAN by independent particles, moved to HSE06's gap, without excitons, local fields, phonons or spin–orbit coupling", "program": "dft", "known_error": "In our tests on 54 crystals with direct gaps over 1.2 eV, it missed the refractive index measured below the gap by 3% on average, while Abbe numbers were about a quarter too high, and absorption near the edge was often only half the measured."}, "notes": ["Coordinates of k are in the reciprocal axes of the conventional cell.", "The remaining notes are on the crystal's structure and ground state.", "The gap in r²SCAN is typically 20 to 30% too narrow, by our tests."], "structure": {"origin_choice": 2, "cell": {"a": 5.261, "c": 24.54}, "sites": [["Na", "16d", 0, 0.25, 0.0492], ["Mg", "8a", 0, 0.25, 0.375], ["H", "16d", 0, 0.25, 0.2935], ["H", "16f", 0.1938, 0.4438, 0.125]], "relaxed_in": "r²SCAN", "starting_structure": "a calculated one from the Alexandria database"}, "values": {"refractive_index_at_long_wavelengths": 1.73, "electronic_permittivity": 2.99, "refractive_index_at_589_nm": 1.78, "refractive_index_at_589_nm_by_polarisation": {"across c": 1.78, "along c": 1.77}, "birefringence_at_long_wavelengths": 0.011, "birefringence_at_589_nm": 0.013, "abbe_number": 21, "onset_of_direct_absorption_at_1_per_μm_eV": 4.94, "onset_above_band_gap_eV": 0.4, "onset_of_direct_absorption_at_10_per_μm_eV": 5.61, "direct_absorption_at_589_nm_per_μm": 0, "efficiency_of_an_ideal_solar_cell_0.5_μm_thick_by_direct_absorption_percent": 0.0}, "ground_state": {"method": "r²SCAN", "program": "dft", "energy_above_hull_meV_per_atom": 9, "magnetic_order": "none"}, "notes_on_the_results": {"notes": ["Every transition is moved up by 0.43 eV, which makes the least direct gap 4.66 eV, as in HSE06. The band gap in HSE06 is 4.53 eV, and without phonons nothing is absorbed between the two.", "The transition across r²SCAN's least direct gap, at a point near k = (0.41, 0.41, 0), is forbidden or nearly so: its Kane energy 2|p|²/m is under 0.01 eV. The first transition at that point whose mean Kane energy is 1 eV or more lies 0.54 eV higher.", "Some polarisation reaches 1 per μm at 4.92 eV, and at 5.07 eV all of them do, a spread of 0.15 eV. By axis, it is first reached at 5.07 eV across c and 4.92 eV along c.", "Up to 12 eV, the mean ε₂, smoothed by 0.1 eV, has a peak of 10 at 6.4 eV.", "The onsets share the error of HSE06's gap. In our tests on crystals other than halides to which it gave 4 to 6 eV, HSE06 missed 14 measured band gaps by 0.4 eV on average, nearly always too narrow, and 28 edges of absorption by as much, either way."]}, "run_times": {"this_property": ["HSE06 single point with band energies (28 atoms, 25 k-points, bands at 7 k-points): 28 s on 16 vCPUs (Intel Xeon).", "r²SCAN single point with independent-particle optics (28 atoms, 64 k-points, 141 bands, k·p interpolation between the k-points): 2.2 min on 4 vCPUs (Intel Xeon).", "r²SCAN single point with independent-particle optics (28 atoms, 64 k-points, 1 k-point for the optics, 46 empty bands): 15 s on 4 vCPUs (Intel Xeon).", "Together these used 17 vCPU-minutes."]}}